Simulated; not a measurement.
{"formula": "BaSrCa2Cu", "space_group": "P4/mmm", "property": "plasma frequency and Fermi velocity", "method": {"name": "r²SCAN", "program": "The DFT code and BoltzTraP2 26.3.1", "known_error": "In our tests on 28 metals, its plasma frequencies missed the measured ones by 13% in the median and were mostly too high, most of all in the magnets Fe and FeSn, at 1.7 and 2.6 times the measured."}, "notes": ["BoltzTraP2 interpolated the bands from 250 irreducible k-points. The sums over the Fermi surface are at 300 K, without spin–orbit coupling. The plasma frequency is Drude's, unscreened. All electrons are taken to have one mean free path λ, which isn't calculated. Correlations that make electrons heavier are left out.", "These are the figures of the magnetic order that is given, and can change much with that order.", "The remaining notes are on the crystal's structure and ground state.", "r²SCAN can give a metal moments that are too large, or that the real one lacks, and can choose the wrong order."], "structure": {"cell": {"a": 5.906, "c": 6.111}, "sites": [["Ba", "1a", 0, 0, 0], ["Sr", "1c", 0.5, 0.5, 0], ["Ca", "2e", 0, 0.5, 0.5], ["Cu", "1d", 0.5, 0.5, 0.5]], "relaxed_in": "r²SCAN", "starting_structure": "a calculated one from the Alexandria database"}, "values": {"plasma_frequency_eV": 2.72, "rms_fermi_velocity_1e5_m_per_s": 4.13, "resistivity_times_mean_free_path_1e-16_ohm_m2": 29.1, "lowest_plasma_frequency_eV": 2.66, "highest_plasma_frequency_eV": 2.75, "resistivity_times_mean_free_path_along_best_axis_1e-16_ohm_m2": 28.9, "resistivity_times_mean_free_path_along_worst_axis_1e-16_ohm_m2": 29.4, "spin_polarisation_of_current_percent": 14}, "ground_state": {"method": "r²SCAN", "program": "dft", "energy_above_hull_meV_per_atom": 64, "magnetic_order": "ferromagnetic"}, "notes_on_the_results": {"notes": ["The plasma frequency is 2.75 eV in the ab plane and 2.66 along c, with a root mean square of 2.72.", "The resistivity times λ is 28.9 × 10⁻¹⁶ Ω m² in the ab plane and 29.4 along c, with a harmonic mean of 29.1.", "The mean plasma frequency is 2.06 eV for the majority spin and 1.78 eV for the minority spin, which add in squares. In these sums the two spins have 0.36 and 0.35 states per eV and atom, with root-mean-square velocities of 4.37 and 3.87 × 10⁵ m/s. With one relaxation time, the current's spin polarisation is 14%, in favour of the majority spin."]}, "run_times": {"this_property": ["r²SCAN single point with band energies (5 atoms, 392 k-points, bands at 45 k-points, spin-polarised): 35 s on 4 vCPUs (AMD EPYC).", "r²SCAN single point with band energies, 4 runs (5 atoms, 392 k-points, spin-polarised): from 14 s (bands at 105 k-points) to 35 s (bands at 320 k-points) on 16 vCPUs, summing to 98 s.", "BoltzTraP2, band interpolation and Boltzmann transport, 3 runs (5 atoms, 12 bands): from 5 s (105 irreducible k-points) to 6 s (45 irreducible k-points) on 4 vCPUs (AMD EPYC), summing to 16 s.", "Together these used 30 vCPU-minutes."]}}